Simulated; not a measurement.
{"formula": "Y2MgVO6", "space_group": "P2_1/c", "property": "band gap", "method": {"name": "HSE06, without phonons or spin–orbit coupling", "program": "dft", "known_error": "In our tests on seven magnetic oxides of Ti or V, HSE06's gap was 0.9 to 2.2 eV wider than the measured one."}, "notes": ["Whether the gap is direct is judged in the zone of the magnetic cell, which is twice as large as the crystal's primitive cell and folds its bands.", "Excitations within a partly filled d shell can absorb light far below this gap.", "The remaining notes are on the crystal's structure and ground state.", "r²SCAN+U can choose the wrong magnetic order, or give one to a crystal that really has none.", "A U can give moments to a compound with one d electron that really has none, as it does the metal SrVO₃, and VO₂, whose ions really pair."], "structure": {"cell": {"a": 5.282, "b": 5.609, "c": 9.129, "beta": 124.96}, "sites": [["Y", "4e", 0.2265, 0.0688, 0.7482], ["Mg", "2a", 0, 0, 0], ["V", "2d", 0.5, 0, 0.5], ["O", "4e", 0.1455, 0.1906, 0.4463], ["O", "4e", 0.2529, 0.7036, 0.4398], ["O", "4e", 0.3708, 0.0366, 0.2623]], "relaxed_in": "r²SCAN+U (U = 1 eV on V)", "starting_structure": "a calculated one from the Alexandria database"}, "values": {"band_gap_eV": 2.97, "gap_type": "indirect, but nearly direct", "least_direct_gap_eV": 2.99, "sizes_of_the_largest_moments_within_atomic_spheres_μB": {"V": 0.77}}, "ground_state": {"method": "r²SCAN+U", "program": "dft", "energy_above_hull_meV_per_atom": 5, "band_gap_eV": 1.35, "magnetic_order": "antiferromagnetic"}, "run_times": {"this_property": ["HSE06 single point with band energies (40 atoms, 16 k-points, bands at 7 k-points, spin-polarised): 5.5 min on 16 vCPUs (AMD EPYC)."]}}